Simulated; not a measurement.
{"formula": "Sr8AuZn2", "space_group": "P-1", "property": "electric field gradients and quadrupole couplings", "method": {"name": "r²SCAN", "program": "dft", "known_error": "These runs use the DFT code's usual PAW data, as the ground state did."}, "notes": ["The gradients are for atoms at rest. Vzz is the tensor's principal value of largest size. A coupling is the size of eQVzz/h, for the isotope's tabulated quadrupole moment Q (Stone, IAEA, INDC(NDS)-0833, 2021). A site's number counts its element's sites in the structure's order.", "Spin–orbit coupling is left out, which can move the gradients at and beside Au. In our tests it moved some heavy elements' by next to nothing, and Bi's in Bi₂Se₃ by over half.", "The gradients are those of the magnetic state, whose order, uneven filling of the orbitals or slight distortion can give a site a gradient or an asymmetry that the structure's symmetry forbids. Where it makes a site's atoms differ, the largest is given. An NQR line leaves out the hyperfine field of that order, which would split it.", "The remaining notes are on the crystal's structure and ground state.", "r²SCAN can give a metal moments that are too large, or that the real one lacks, and can choose the wrong order."], "caution": "Some of these results are doubtful; see the notes after them.", "values": {"sites": {"Sr1": {"Vzz_1e21_V_per_m2": 2.99, "asymmetry": 0.72, "isotope": "87Sr", "quadrupole_coupling_size_MHz": 22.1, "highest_NQR_line_MHz": 3.52}, "Sr2": {"Vzz_1e21_V_per_m2": 4.1, "asymmetry": 0.8, "isotope": "87Sr", "quadrupole_coupling_size_MHz": 30.2, "highest_NQR_line_MHz": 4.77}, "Sr3": {"Vzz_1e21_V_per_m2": -6.92, "asymmetry": 0.08, "isotope": "87Sr", "quadrupole_coupling_size_MHz": 51.0, "highest_NQR_line_MHz": 8.5}, "Sr4": {"Vzz_1e21_V_per_m2": 3.89, "asymmetry": 0.87, "isotope": "87Sr", "quadrupole_coupling_size_MHz": 28.7, "highest_NQR_line_MHz": 4.48}, "Au": {"Vzz_1e21_V_per_m2": 9.33, "asymmetry": 0.77, "Vzz_axis": "at 32° to its shortest bond (to Sr)", "isotope": "197Au", "quadrupole_coupling_size_MHz": 123, "highest_NQR_line_MHz": 67.4}, "Zn": {"Vzz_1e21_V_per_m2": 1.42, "asymmetry": 0.83, "isotope": "67Zn", "quadrupole_coupling_size_MHz": 4.19, "highest_NQR_line_MHz": 1.14}}}, "structure": {"cell": {"a": 7.548, "b": 8.387, "c": 8.633, "alpha": 72.34, "beta": 73.71, "gamma": 77.32}, "sites": [["Sr", "2i", 0.2238, 0.6077, 0.546], ["Sr", "2i", 0.2303, 0.6398, 0.0487], ["Sr", "2i", 0.2571, 0.1263, 0.1446], ["Sr", "2i", 0.2619, 0.0752, 0.6522], ["Au", "1a", 0, 0, 0], ["Zn", "2i", 0.4472, 0.3301, 0.3096]], "relaxed_in": "r²SCAN", "starting_structure": "a calculated one from the Alexandria database"}, "ground_state": {"method": "r²SCAN", "program": "dft", "energy_above_hull_meV_per_atom": null, "magnetic_order": "antiferromagnetic"}, "notes_on_the_results": {"notes": ["The gradient at Au is less sure than the known error says. Those of linear gold(I) were 11 to 38% too small, and those of square-planar gold(III) up to 1.9 mm/s off, most of all where the measured one is near zero.", "At Sr1, Sr2, Sr3, Sr4 and Zn, a coarser mesh of k-points may change the gradient by up to a quarter, or by 0.04 × 10²¹ V/m² where it is small.", "Where the asymmetry is near 1, Vzz's sign and axis say little.", "The remaining notes are on the crystal's structure and ground state.", "The crystal's relaxation began in space group C2/m with 11 atoms in the primitive cell, and didn't keep that symmetry.", "We don't give the energy above the hull, which is in doubt."]}, "run_times": {"this_property": ["r²SCAN single point with electric field gradients (22 atoms, 224 k-points, spin-polarised): 4.7 min on 60 vCPUs (Intel Xeon).", "r²SCAN single point with electric field gradients on a coarser k-mesh as a check (22 atoms, 100 k-points, spin-polarised): 4.2 min on 16 vCPUs (Intel Xeon).", "Together these used 5.9 vCPU-hours."]}}